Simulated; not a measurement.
{"formula": "LaNi4CuGa2", "space_group": "R-3m", "property": "plasma frequency and Fermi velocity", "method": {"name": "r²SCAN", "program": "The DFT code and BoltzTraP2 26.3.1", "known_error": "In our tests on 28 metals, its plasma frequencies missed the measured ones by 13% in the median and were mostly too high, most of all in the magnets Fe and FeSn, at 1.7 and 2.6 times the measured."}, "notes": ["BoltzTraP2 interpolated the bands from 1404 irreducible k-points. The sums over the Fermi surface are at 300 K, without spin–orbit coupling. The plasma frequency is Drude's, unscreened. All electrons are taken to have one mean free path λ, which isn't calculated. Correlations that make electrons heavier are left out."], "structure": {"cell": {"a": 3.996, "c": 25.419}, "sites": [["La", "3a", 0, 0, 0], ["Ni", "6c", 0, 0, 0.132], ["Ni", "6c", 0, 0, 0.4083], ["Cu", "3b", 0, 0, 0.5], ["Ga", "6c", 0, 0, 0.2318]], "relaxed_in": "r²SCAN", "starting_structure": "a calculated one from the Alexandria database"}, "values": {"plasma_frequency_eV": 4.29, "rms_fermi_velocity_1e5_m_per_s": 4.79, "resistivity_times_mean_free_path_1e-16_ohm_m2": 13.5, "lowest_plasma_frequency_eV": 3.55, "highest_plasma_frequency_eV": 4.61, "resistivity_times_mean_free_path_along_best_axis_1e-16_ohm_m2": 11.8, "resistivity_times_mean_free_path_along_worst_axis_1e-16_ohm_m2": 19.3}, "ground_state": {"method": "r²SCAN", "program": "dft", "energy_above_hull_meV_per_atom": 66, "magnetic_order": "none"}, "notes_on_the_results": {"notes": ["The plasma frequency is 4.61 eV in the ab plane and 3.55 along c, with a root mean square of 4.29. On their own k-mesh, these sums have 0.45 states per eV and atom at the Fermi level.", "The resistivity times λ is 11.8 × 10⁻¹⁶ Ω m² in the ab plane and 19.3 along c, with a harmonic mean of 13.5."]}, "run_times": {"this_property": ["r²SCAN single point with band energies (8 atoms, 400 k-points, bands at 80 k-points): 19 s on 4 vCPUs (AMD EPYC).", "r²SCAN single point with band energies, 7 runs (8 atoms, 400 k-points): from 11 s (bands at 320 k-points) to 17 s (bands at 702 k-points) on 16 vCPUs (AMD EPYC), summing to 98 s.", "BoltzTraP2, band interpolation and Boltzmann transport, 4 runs (8 atoms, 5 bands): from 5 s (80 irreducible k-points) to 16 s (1,404 irreducible k-points) on 4 vCPUs (AMD EPYC), summing to 32 s.", "Together these used 30 vCPU-minutes."]}}